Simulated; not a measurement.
{"formula": "Ni", "space_group": "Fm-3m", "property": "relaxed structure and ground state", "method": {"name": "MS2", "program": "VASP 6.6.1", "in_general": "The crystal is relaxed with density functional theory in VASP, a plane-wave PAW code, using MS2, a meta-GGA functional, with spin. DFT starts from a learned potential's guess (PET-MAD or PET-OMat) where that lies near the starting structure, and from the starting structure too where the guess goes far. A few collinear magnetic orders are tried wherever a moment survives, and the relaxation keeps the starting symmetry unless such an order lowers it. All this is at 0 K, for perfectly ordered crystals, without zero-point energy, spin–orbit coupling, a Hubbard U or long-range dispersion forces. VASP gives the energies, forces and stresses, and our own optimiser moves the atoms and the cell, with the stress corrected for the finite cutoff. In our tests, runs on one structure settled in states up to 0.17 eV per atom apart, and volumes were up to 8% too small.", "caveats": ["In our tests on magnetic metals, MS2's runs in VASP on one structure settled in states up to 0.17 eV per atom apart."]}, "structure": {"cell": {"a": 3.471}, "sites": [["Ni", "4a", 0, 0, 0]], "relaxed_in": "MS2", "starting_structure": "a measured one from the Crystallography Open Database", "before_relaxation": {"space_group": "Fm-3m", "cell": {"a": 3.524}, "sites": [["Ni", "4a", 0, 0, 0]]}}, "values": {"volume_Å3_per_atom": 10.45, "density_g_per_cm3": 9.32, "formation_energy_eV_per_atom": 0.0, "band_gap_eV": 0.0, "magnetic_order": "ferromagnetic", "net_spin_moment_μB_per_formula_unit": 0.8, "largest_atomic_spin_moment_μB": 0.86}, "measured": ["Measured at 293 K: a = 3.524 Å (Suh et al., Journal of Materials Science, 1988; COD 9013024). The relaxed volume is 4.4% smaller."], "notes_on_the_results": {"notes": ["Relaxed Ni: space group Fm-3m, 1 atom in the primitive cell, 10.45 Å³ per atom, 9.32 g/cm³", "Neighbours: Ni has 12 Ni at 2.45 Å [cuboctahedron].", "Formation energy: 0.000 eV per atom, from ferromagnetic fcc Ni (space group Fm-3m).", "Magnetism: ferromagnetic, with a net moment of 0.80 μB per formula unit (μ₀M = 0.892 T). The moments within atomic spheres, whose radii are about 0.4 of each atom's shortest bond and so grow with it, are Ni 0.86 μB.", "This is the lowest state found from eight collinear starts. On the structure relaxed from parallel spins, rougher runs with fewer k-points give the states these energies in meV per Ni, by the share of Ni–Ni pairs that are opposed: parallel, 0; 1/4 at 2.45 Å and half at 3.47 Å, +49; half at 2.45 Å and all at 3.47 Å (0.5 μB on Ni), +60; 1/3 at 2.45 Å and 1/3 at 3.47 Å, +86. With each relaxed and with the full k-points, the best other state of short period lies 56 meV per Ni higher. An order that turns over less often, as with two layers up and two down, or unevenly, as with one spin in four, lies closer to parallel spins, at +46 meV per Ni with the full k-points, but isn't counted as the best other state. The list leaves out further states, from +106 up.", "Band gap (MS2): none, so it is a metal. The density of states at the Fermi level, averaged over about 0.1 eV, is 1.06 per eV per atom. Its spin polarisation is 72%, in favour of the minority spin."]}, "run_times": {"this_calculation": ["VASP, MS2 single point, 10 runs (light settings): from 15 s (1 atom, 15×15×15 k-mesh) to 6.2 min (4 atoms, 1,024 k-points, spin-polarised) on 4 vCPUs, summing to 25 min.", "The learned potential PET-OMat, finite-difference Hessian to precondition DFT's relaxation, 6 runs: from 6 s (4 atoms) to 10 s (1 atom) on 4 vCPUs (AMD EPYC), summing to 46 s.", "VASP, MS2 relaxation, 2 runs (1 atom, spin-polarised, 3 steps): 2.7 min (16×16×16 k-mesh) and 3.8 min (22×22×22 k-mesh) on 4 vCPUs (AMD EPYC).", "VASP, MS2 relaxation, 4 runs (spin-polarised): from 6.2 min (2 atoms, 2,048 k-points, 4 steps) to 18 min (4 atoms, 3,125 k-points, 3 steps) on 16 vCPUs, summing to 39 min.", "VASP, MS2 single point with band energies (1 atom, 22×22×22 k-mesh, bands at 298 k-points, spin-polarised): 3.4 min on 4 vCPUs (AMD EPYC).", "Together these used 13 vCPU-hours."]}}